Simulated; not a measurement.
{"formula": "AgAuSn2", "space_group": "R3m", "property": "orbital make-up of the electronic states", "method": {"name": "r²SCAN, with Löwdin's projections of the states", "program": "our DFT code", "known_error": "In our tests on 61 crystals, our DFT code and VASP agreed within 0.05 eV on a centre and 1 point on a share nine times in ten, but another choice of orbitals often changes a share by 10 to 60% of itself, and typically moves a centre by 0.1 eV, or by 0.3 for an early metal's d and 0.7 for a metal's p."}, "notes": ["Our DFT code projects the states on free atoms' orbitals, made orthogonal by Löwdin's method, and our own script averages over energy, so counts and shares are approximate.", "A shell's centre is the mean energy of the middle 80% of its filled states, over all its element's atoms, and its marks are the means around their 10% and 90% points. Its count includes its share of the bonds, so a formally empty shell has one too.", "Energies are from the Fermi level, and states are counted down to −12 eV, or −17 for Sn 5s and Sn 5p. A shell may have gaps between its marks, so its centre is a mean and needn't be a level. Weight in a distant band can pull a mark far out, and the centre too.", "Densities of states are of both spins, and are converged to about 5%, except beside narrow peaks and in dips. Those at the Fermi level are averaged over about 0.1 eV, so beside a steep edge they take in its tail.", "The rest of the states lies in shells that aren't named, such as most elements' outer s, or in no orbital, as between the atoms. Most metals' empty p shells aren't projected on, so their neighbours' counts and shares take in part of that weight.", "These states are calculated without spin–orbit coupling, which would split Au 5d and Sn 5p.", "The remaining notes are on the crystal's structure and ground state.", "r²SCAN puts grey tin, the reference for Sn, about 0.1 eV per atom too far below white tin, the metal (against the real difference in Mehl et al., arXiv:2010.07168). So a metal's formation energy can be about 0.1 eV too high for each Sn atom, as our fit to measured intermetallics also finds, with a wide scatter. That changes its energy above the hull only where elemental Sn is a competing phase."], "structure": {"cell": {"a": 4.381, "c": 17.041}, "sites": [["Ag", "3a", 0, 0, 0], ["Au", "3a", 0, 0, 0.1702], ["Sn", "3a", 0, 0, 0.5775], ["Sn", "3a", 0, 0, 0.7633]], "relaxed_in": "r²SCAN", "starting_structure": "a calculated one from the Alexandria database"}, "values": {"filled_shells": {"Ag 4d": {"electrons_per_atom": 9.8, "centre_eV": -4.9, "lower_mark_eV": -5.8, "upper_mark_eV": -3.9}, "Au 5d": {"electrons_per_atom": 9.6, "centre_eV": -5.18, "lower_mark_eV": -6.3, "upper_mark_eV": -3.8}, "Sn 5s": {"electrons_per_atom": 1.7, "centre_eV": -7.12, "lower_mark_eV": -9.7, "upper_mark_eV": -1.8}, "Sn 5p": {"electrons_per_atom": 2.7, "centre_eV": -3.27, "lower_mark_eV": -7.0, "upper_mark_eV": -0.5}}, "states_at_the_fermi_level_per_eV_per_atom": 0.36, "mean_states_per_eV_per_atom_in_ranges_from_the_fermi_level": {"−1.5 to 0 eV": 0.41, "−0.3 to 0 eV": 0.39, "0 to 0.3 eV": 0.34, "0 to 1.5 eV": 0.38}, "shares_at_the_fermi_level_percent": {"Sn 5p": 63, "Sn 5s": 12, "Au 5d": 7, "Ag 4d": 4, "the rest": 14}, "states_at_the_fermi_level_per_eV_per_atom_of_its_element": {"Ag 4d": 0.051, "Au 5d": 0.094, "Sn 5s": 0.087, "Sn 5p": 0.46}}, "ground_state": {"method": "r²SCAN", "program": "our DFT code", "energy_above_hull_meV_per_atom": 114, "magnetic_order": "none"}, "notes_on_the_results": {"notes": ["Within 1.5 eV of the Fermi level the density of states, per eV and atom and averaged over about 0.1 eV, is highest (0.45) at −0.60 eV. Within 1.5 eV of the Fermi level it is lowest (0.34) at +0.20 eV."]}, "run_times": {"this_property": ["Our DFT code, r²SCAN single point with density of states (4 atoms, 10×10×10 k-mesh, 18×18×18 k-mesh for the density of states): 47 s on 16 vCPUs (Intel Xeon)."]}}